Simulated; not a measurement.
{"formula": "RuB", "space_group": "P-6m2", "property": "plasma frequency and Fermi velocity", "method": {"name": "r²SCAN", "program": "The DFT code and BoltzTraP2 26.3.1", "known_error": "In our tests on 28 metals, its plasma frequencies missed the measured ones by 13% in the median and were mostly too high, most of all in the magnets Fe and FeSn, at 1.7 and 2.6 times the measured."}, "notes": ["BoltzTraP2 interpolated the bands from 672 irreducible k-points. The sums over the Fermi surface are at 300 K, without spin–orbit coupling. The plasma frequency is Drude's, unscreened. All electrons are taken to have one mean free path λ, which isn't calculated. Correlations that make electrons heavier are left out."], "structure": {"cell": {"a": 2.857, "c": 2.845}, "sites": [["Ru", "1a", 0, 0, 0], ["B", "1d", "1/3", "2/3", 0.5]], "relaxed_in": "r²SCAN", "starting_structure": "a calculated one from the Materials Cloud three-dimensional crystals database, as copied in the data set Massive Atomic Diversity"}, "values": {"plasma_frequency_eV": 5.97, "rms_fermi_velocity_1e5_m_per_s": 7.37, "resistivity_times_mean_free_path_1e-16_ohm_m2": 10.3, "lowest_plasma_frequency_eV": 3.78, "highest_plasma_frequency_eV": 6.81, "resistivity_times_mean_free_path_along_best_axis_1e-16_ohm_m2": 8.01, "resistivity_times_mean_free_path_along_worst_axis_1e-16_ohm_m2": 24.8}, "ground_state": {"method": "r²SCAN", "program": "dft", "energy_above_hull_meV_per_atom": 0, "magnetic_order": "none"}, "notes_on_the_results": {"notes": ["The plasma frequency is 6.81 eV in the ab plane and 3.78 along c, with a root mean square of 5.97.", "The resistivity times λ is 8.01 × 10⁻¹⁶ Ω m² in the ab plane and 24.8 along c, with a harmonic mean of 10.3."]}, "run_times": {"this_property": ["r²SCAN single point with band energies, 3 runs (2 atoms, 14×14×14 k-mesh): from 3 s (bands at 320 k-points) to 7 s (bands at 672 k-points) on 4 vCPUs, summing to 15 s.", "BoltzTraP2, band interpolation and Boltzmann transport, 2 runs (2 atoms, 2 bands): 6 s (270 irreducible k-points) and 7 s (672 irreducible k-points) on 4 vCPUs (Intel Xeon).", "Together these used 1.9 vCPU-minutes."]}}